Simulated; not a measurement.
{"series": "Permittivity and gap: anatase TiO₂ with n times 1 La for Ti and 1 F for O, in the lowest arrangement found, stress-free", "what_changes": "the share", "about": "These values are gathered from the members' own records, and the series may have further members that aren't given here. A pair of members is compared in the methods that have both. The methods disagree on it if two put it in opposite orders, each by more than any stated margin, and it's otherwise too close to tell if one is within that margin. Signs are counted likewise. A percentage is null where the mean size is within the margin. Agreement between methods doesn't show that they're right.", "quantities": [{"quantity": "1000 over the mean static permittivity", "methods_and_checks": [{"for": ["n = 0"], "about": "DFT in VASP at 0 K, in small ordered cells, from structures that the learned potential PET-MAD proposed. Each functional has its own relaxations. A ferroelectric cell's permittivity is that of one frozen domain. So a dopant or strain that makes it more polar can lower it here, and yet raise it at room temperature, by bringing the Curie point nearer. No such permittivity has a check against measurements. Of the checks against measurements that bear on such cells, r²SCAN+rVV10 passed 1 and missed 2, as the members' records say."}, {"for": ["n = 1 in 16 formula units, Ti₁₅LaO₃₁F", "n = 1 in 8 formula units, Ti₇LaO₁₅F", "n = 2 in 8 formula units, Ti₆La₂O₁₄F₂"], "about": "DFT in VASP at 0 K, in small ordered cells, from structures that the learned potential PET-MAD proposed. Each functional has its own relaxations. A ferroelectric cell's permittivity is that of one frozen domain. So a dopant or strain that makes it more polar can lower it here, and yet raise it at room temperature, by bringing the Curie point nearer. No such permittivity has a check against measurements. Of the checks against measurements that bear on such cells, r²SCAN+rVV10 passed 1 and missed 3, as the members' records say. It missed the check of changes with doping and alloying. A doped cell is one arrangement in one shape of cell, either of which can decide the sign of a change."}], "members": [{"member": "n = 0", "r²SCAN+rVV10": 21.0, "PBEsol": 19.3, "LDA": 22.4}, {"member": "n = 1 in 16 formula units, Ti₁₅LaO₃₁F", "note": "By formal charges, its ions' shifts give a polarisation in µC/cm² of 2.9 in r²SCAN+rVV10, 2.9 in PBEsol and 2.6 in the LDA. Its own record lists a doubt.", "r²SCAN+rVV10": 23.6, "PBEsol": 21.8, "LDA": 25.9}, {"member": "n = 1 in 8 formula units, Ti₇LaO₁₅F", "note": "By formal charges, its ions' shifts give a polarisation in µC/cm² of 7.1 in r²SCAN+rVV10, 6.9 in PBEsol and 7.7 in the LDA. Its own record lists a doubt.", "r²SCAN+rVV10": 12.6, "PBEsol": 14.0, "LDA": 21.7}, {"member": "n = 2 in 8 formula units, Ti₆La₂O₁₄F₂", "note": "Its own record lists a doubt.", "r²SCAN+rVV10": 17.4, "PBEsol": 21.2, "LDA": 26.3}], "agreement": {"margin": 0.4, "all methods": {"on_each_member's_sign": {"agree": 4, "disagree": 0}, "on_each_pair's_order": {"agree": 4, "disagree": 1, "too_close_to_tell": 1}}, "PBEsol against r²SCAN+rVV10": {"on_each_member's_sign": {"agree": 4, "disagree": 0}, "on_each_pair's_order": {"agree": 5, "disagree": 1}, "mean_difference": 0.425, "mean_absolute_difference_as_percent_of_the_mean_size": 11.7, "mean_absolute_difference_in_changes_between_members_as_percent_of_their_mean_size": 54.4}, "LDA against r²SCAN+rVV10": {"on_each_member's_sign": {"agree": 4, "disagree": 0}, "on_each_pair's_order": {"agree": 4, "disagree": 1, "too_close_to_tell": 1}, "mean_difference": 5.42, "mean_absolute_difference_as_percent_of_the_mean_size": 29.1, "mean_absolute_difference_in_changes_between_members_as_percent_of_their_mean_size": 81.1}}}, {"quantity": "the permittivity between fields of ±1 MV/cm along the most polarisable axis", "methods_and_checks": [{"for": ["n = 0"], "about": "DFT in VASP at 0 K, in small ordered cells, from structures that the learned potential PET-MAD proposed. Each functional has its own relaxations. Of the checks against measurements that bear on such cells, r²SCAN+rVV10 passed none and missed 1, as the members' records say."}, {"for": ["n = 1 in 16 formula units, Ti₁₅LaO₃₁F", "n = 1 in 8 formula units, Ti₇LaO₁₅F", "n = 2 in 8 formula units, Ti₆La₂O₁₄F₂"], "about": "DFT in VASP at 0 K, in small ordered cells, from structures that the learned potential PET-MAD proposed. Each functional has its own relaxations. Of the checks against measurements that bear on such cells, r²SCAN+rVV10 passed none and missed 1, as the members' records say. A doped cell is one arrangement in one shape of cell, either of which can decide the sign of a change."}], "members": [{"member": "n = 0", "r²SCAN+rVV10": 57.3, "PBEsol": 62.6, "LDA": 53.1}, {"member": "n = 1 in 16 formula units, Ti₁₅LaO₃₁F", "note": "Its own record lists a doubt.", "r²SCAN+rVV10": 51.3, "PBEsol": 55.4, "LDA": 47.0}, {"member": "n = 1 in 8 formula units, Ti₇LaO₁₅F", "note": "The field switches it in PBEsol. Its own record lists a doubt.", "r²SCAN+rVV10": 103.0, "PBEsol": 117.0, "LDA": 74.0}, {"member": "n = 2 in 8 formula units, Ti₆La₂O₁₄F₂", "note": "Its own record lists a doubt.", "r²SCAN+rVV10": 57.2, "PBEsol": 66.5, "LDA": 54.5}], "agreement": {"margin": 2.2, "all methods": {"on_each_member's_sign": {"agree": 4, "disagree": 0}, "on_each_pair's_order": {"agree": 5, "disagree": 0, "too_close_to_tell": 1}}, "PBEsol against r²SCAN+rVV10": {"on_each_member's_sign": {"agree": 4, "disagree": 0}, "on_each_pair's_order": {"agree": 5, "disagree": 0, "too_close_to_tell": 1}, "mean_difference": 8.18, "mean_absolute_difference_as_percent_of_the_mean_size": 12.2, "mean_absolute_difference_in_changes_between_members_as_percent_of_their_mean_size": 21.7}, "LDA against r²SCAN+rVV10": {"on_each_member's_sign": {"agree": 4, "disagree": 0}, "on_each_pair's_order": {"agree": 5, "disagree": 0, "too_close_to_tell": 1}, "mean_difference": -10.0, "mean_absolute_difference_as_percent_of_the_mean_size": 15.0, "mean_absolute_difference_in_changes_between_members_as_percent_of_their_mean_size": 50.9}}}, {"quantity": "the gap, in eV", "methods_and_checks": [{"for": ["n = 0"], "about": "DFT in VASP at 0 K, in small ordered cells, from structures that the learned potential PET-MAD proposed. Each functional has its own relaxations, but for the hybrids and any G₀W₀, which are on the r²SCAN+rVV10 structures. Of the checks against measurements that bear on such cells, HSE06 passed 1 and missed none, as the members' records say."}, {"for": ["n = 1 in 16 formula units, Ti₁₅LaO₃₁F", "n = 1 in 8 formula units, Ti₇LaO₁₅F", "n = 2 in 8 formula units, Ti₆La₂O₁₄F₂"], "about": "DFT in VASP at 0 K, in small ordered cells, from structures that the learned potential PET-MAD proposed. Each functional has its own relaxations, but for the hybrids and any G₀W₀, which are on the r²SCAN+rVV10 structures. Of the checks against measurements that bear on such cells, HSE06 passed 1 and missed none, as the members' records say. A doped cell is one arrangement in one shape of cell, either of which can decide the sign of a change."}], "members": [{"member": "n = 0", "r²SCAN+rVV10": 2.55, "PBEsol": 2.14, "LDA": 2.11, "HSE06": 3.69, "dielectric-dependent hybrid": 3.5, "G₀W₀": 3.91}, {"member": "n = 1 in 16 formula units, Ti₁₅LaO₃₁F", "note": "Its own record lists a doubt.", "r²SCAN+rVV10": 2.37, "PBEsol": 1.98, "LDA": 1.91, "HSE06": 3.52, "dielectric-dependent hybrid": 3.45}, {"member": "n = 1 in 8 formula units, Ti₇LaO₁₅F", "note": "Its own record lists a doubt.", "r²SCAN+rVV10": 2.6, "PBEsol": 2.17, "LDA": 2.17, "HSE06": 3.74, "dielectric-dependent hybrid": 3.74}, {"member": "n = 2 in 8 formula units, Ti₆La₂O₁₄F₂", "note": "Its own record lists a doubt.", "r²SCAN+rVV10": 2.85, "PBEsol": 2.45, "LDA": 2.46, "HSE06": 4.03, "dielectric-dependent hybrid": 4.18}], "agreement": {"margin": 0.02, "all methods": {"on_each_member's_sign": {"agree": 4, "disagree": 0}, "on_each_pair's_order": {"agree": 6, "disagree": 0}}, "PBEsol against r²SCAN+rVV10": {"on_each_member's_sign": {"agree": 4, "disagree": 0}, "on_each_pair's_order": {"agree": 6, "disagree": 0}, "mean_difference": -0.407, "mean_absolute_difference_as_percent_of_the_mean_size": 15.7, "mean_absolute_difference_in_changes_between_members_as_percent_of_their_mean_size": 8.7}, "LDA against r²SCAN+rVV10": {"on_each_member's_sign": {"agree": 4, "disagree": 0}, "on_each_pair's_order": {"agree": 6, "disagree": 0}, "mean_difference": -0.43, "mean_absolute_difference_as_percent_of_the_mean_size": 16.6, "mean_absolute_difference_in_changes_between_members_as_percent_of_their_mean_size": 14.8}, "HSE06 against r²SCAN+rVV10": {"on_each_member's_sign": {"agree": 4, "disagree": 0}, "on_each_pair's_order": {"agree": 6, "disagree": 0}, "mean_difference": 1.15, "mean_absolute_difference_as_percent_of_the_mean_size": 44.5, "mean_absolute_difference_in_changes_between_members_as_percent_of_their_mean_size": 8.7}, "dielectric-dependent hybrid against r²SCAN+rVV10": {"on_each_member's_sign": {"agree": 4, "disagree": 0}, "on_each_pair's_order": {"agree": 6, "disagree": 0}, "mean_difference": 1.12, "mean_absolute_difference_as_percent_of_the_mean_size": 43.4, "mean_absolute_difference_in_changes_between_members_as_percent_of_their_mean_size": 80.5}}}]}